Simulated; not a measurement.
{"formula": "Pt6Zn5Ga", "space_group": "Immm", "property": "relaxed structure and formation energy", "method": {"name": "r²SCAN", "program": "our DFT code", "known_error": "On alloys and other crystals with few anions or none in our tests, it missed measured formation enthalpies by 0.05 eV per atom and volumes by 1.5% on average. Its competing phases and elements may have used any of our builds. Put on one zero, their energies agreed within 0.13 meV per atom in nine of ten, but about one magnetic run in fifty ended in another state."}, "notes": ["A learned potential took the relaxation's first steps, and DFT finished it. No distortion of lower symmetry was looked for, except any that an order of spins or orbitals brings, so the crystal may be unstable against one.", "The values with spin–orbit coupling rest on a further run, with no atom moved. All the others leave it out. In our tests on six compounds, our DFT code and VASP differed by 0.01 eV per atom on average in the coupling's effect on the formation energy.", "The hull is built from a list of measured and predicted phases of these elements, in the same method. Most of those were relaxed by a learned potential and then loosely by DFT, which in a few left the potential's cell as it was.", "In our tests the cohesive energies of 22 transition metals missed by 0.4 eV per atom on average, and a compound carries its elements' errors in proportion.", "The states at the Fermi level are averaged over about 0.1 eV.", "A label such as Pt1 counts that element's sites, in the structure's order.", "The formation energy is relative to fcc Pt, hcp Zn and α-Ga.", "Our list of phases has no other structure of this formula, so none was compared."], "values": {"formation_energy_eV_per_atom": -0.641, "energy_above_hull_meV_per_atom": 4, "cohesive_energy_eV_per_atom": 4.33, "band_gap_eV": 0.0, "states_at_fermi_level_per_eV_per_atom": 0.18, "unenhanced_sommerfeld_coefficient_mJ_per_K2_per_mol_of_atoms": 0.42, "density_g_per_cm3": 15.24, "volume_Å3_per_atom": 14.23, "magnetic_order": "none", "formation_energy_with_spin_orbit_eV_per_atom": -0.608, "band_gap_with_spin_orbit_eV": 0.0, "states_at_fermi_level_with_spin_orbit_per_eV_per_atom": 0.18, "dimensions_of_bonding": 3, "is_polar": false, "nearest_neighbours_Å": {"Pt–Ga": 2.63, "Pt–Zn": 2.64}, "neighbours": {"Pt1": "2 Ga at 2.63 Å, 6 Zn (2 at 2.68, 2 at 2.69 and 2 at 2.71 Å) and 4 Pt at 2.84 Å [cuboctahedron]", "Pt2": "7 Zn (1 at 2.64, 2 at 2.65 and 4 at 2.69 Å), 1 Ga at 2.64 Å and 4 Pt (2 at 2.84 and 2 at 2.86 Å) [cuboctahedron]", "Zn1": "8 Pt (4 at 2.69 and 4 at 2.71 Å) and 4 Zn at 2.82 Å [cuboctahedron]", "Zn2": "8 Pt (2 at 2.68 and 6 at 2.69 Å) and 4 Zn at 2.82 Å [cuboctahedron]", "Zn3": "8 Pt (2 at 2.64, 4 at 2.65 and 2 at 2.69 Å), 2 Zn at 2.82 Å and 2 Ga at 2.91 Å [cuboctahedron]", "Ga": "8 Pt (4 at 2.63 and 4 at 2.64 Å) and 4 Zn at 2.91 Å [cuboctahedron]"}, "lowest_mixture_of_other_formulas": [{"formula": "PtZn", "space_group": "P4/mmm", "share_of_atoms": 0.833, "formation_energy_eV_per_atom": -0.632, "structure_is_from": "the Materials Project"}, {"formula": "PtGa", "space_group": "P6_3/mmc", "share_of_atoms": 0.167, "formation_energy_eV_per_atom": -0.708, "structure_is_from": "Alexandria"}], "energy_above_that_mixture_meV_per_atom": 4}, "structure": {"cell": {"a": 4.029, "b": 7.017, "c": 12.081}, "sites": [["Pt", "4g", 0, 0.2593, 0], ["Pt", "8l", 0, 0.2452, 0.3342], ["Zn", "2b", 0, 0.5, 0.5], ["Zn", "4i", 0, 0, 0.1629], ["Zn", "4j", 0.5, 0, 0.3262], ["Ga", "2c", 0.5, 0.5, 0]], "relaxed_in": "r²SCAN", "before_relaxation": {"source": "a calculated one from the Alexandria database", "space_group": "Immm", "cell": {"a": 4.058, "b": 7.151, "c": 12.153}, "sites": [["Pt", "4g", 0, 0.2596, 0], ["Pt", "8l", 0, 0.2452, 0.3342], ["Zn", "2b", 0, 0.5, 0.5], ["Zn", "4i", 0, 0, 0.1627], ["Zn", "4j", 0.5, 0, 0.326], ["Ga", "2c", 0.5, 0.5, 0]]}}, "notes_on_the_results": {"notes": ["The relaxed crystal is itself among the listed phases, one from Alexandria.", "No lower state came from starting with parallel spins."]}, "run_times": {"relaxation_and_ground_state": ["The learned potential PET-MAD, first guess at the structure, which DFT may not use (12 atoms): 14 s on 4 vCPUs (AMD EPYC).", "Our DFT code, r²SCAN single point, 5 runs (12 atoms): from 12 s (48 k-points, spin-polarised) to 33 s (480 k-points) on 4 vCPUs (AMD EPYC), summing to 1.7 min.", "Our DFT code, r²SCAN relaxation (12 atoms, 243 k-points, 5 steps): 10 s on 16 vCPUs (AMD EPYC).", "Our DFT code, r²SCAN single point with band energies (12 atoms, 300 k-points, bands at 192 k-points): 17 s on 16 vCPUs (AMD EPYC).", "Our DFT code, r²SCAN single point with density of states (12 atoms, 135 k-points, 1,080-point k-mesh for the density of states): 11 s on 16 vCPUs (AMD EPYC).", "Our DFT code, r²SCAN+SOC single point with density of states (12 atoms, 135 k-points, 1,080-point k-mesh for the density of states): 33 s on 16 vCPUs (AMD EPYC).", "Together these used 27 vCPU-minutes."]}}